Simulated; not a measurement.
{"series": "Core levels after adsorption of ethyl compounds, EtX, on Ir(111), with a quarter layer of O in fcc hollows (2×2)", "what_changes": "the head group X", "about": "These values are gathered from the members' own records, and the series may have further members that aren't given here. A pair of members is compared in the methods that have both. The methods disagree on it if two put it in opposite orders, each by more than any stated margin, and it's otherwise too close to tell if one is within that margin. Signs are counted likewise. A percentage is null where the mean size is within the margin. Agreement between methods doesn't show that they're right.", "quantities": [{"quantity": "C 1s binding energy from the Fermi level, in eV", "methods_and_checks": ["Plane-wave PAW DFT in VASP 6.6.1, as the difference of total energies with and without a core hole, corrected on a surface for the hole's periodic images. Each functional takes the same structure, which r²SCAN+rVV10 in our DFT code relaxed, mostly from a learned potential's proposal. Each element's binding energies are tied to one measured line, so the functionals' agreement on their size shows little, and it's their changes between members that test them. The runs have a frozen core, and on our test molecules r²SCAN's 2p shifts of Al, Si, P and S were on average 6 to 7% larger than all-electron PySCF's, by up to 0.6 eV, and some metals' were off by as large a share or more. A small shift whose initial- and final-state parts nearly cancel can be off by a larger one. A member with unlike atoms of an element gives the sort that its note names. Unless the quantity names an element, that atom can be of another element from one member to the next, as the one that binds comes first. Outside metals each face has its own zero, its vacuum level, so a change of binding energy between faces includes that of their potentials, and spectra wouldn't show it as it stands. Members can differ in their site and coverage, and their own records have the known errors."], "members": [{"member": "C2H6", "note": "1s of C in C2H6, bonded to 3 H and C; the mean of 1 at 283.87 and 1 at 283.48 in r²SCAN", "r²SCAN": 283.68, "RPBE": 283.78, "PBEsol": 283.66}, {"member": "EtOH", "note": "1s of C in EtOH, bonded to 2 H, O and C", "r²SCAN": 286.03, "RPBE": 286.05, "PBEsol": 285.99}, {"member": "EtSH", "note": "1s of C in EtSH, bonded to 2 H, C and S; its sort is unchecked against measurements", "r²SCAN": 284.8, "RPBE": 284.84, "PBEsol": 284.81}, {"member": "EtCOOH", "note": "1s of C in EtCOOH, bonded to 2 O and C; its sort is unchecked against measurements", "r²SCAN": 287.64, "RPBE": 287.42, "PBEsol": 287.54}], "agreement": {"margin": 0.1, "all methods": {"on_each_member's_sign": {"agree": 4, "disagree": 0}, "on_each_pair's_order": {"agree": 6, "disagree": 0}}, "RPBE against r²SCAN": {"on_each_member's_sign": {"agree": 4, "disagree": 0}, "on_each_pair's_order": {"agree": 6, "disagree": 0}, "mean_difference": -0.015, "mean_absolute_difference_as_percent_of_the_mean_size": 0.0, "mean_absolute_difference_in_changes_between_members_as_percent_of_their_mean_size": 7.5}, "PBEsol against r²SCAN": {"on_each_member's_sign": {"agree": 4, "disagree": 0}, "on_each_pair's_order": {"agree": 6, "disagree": 0}, "mean_difference": -0.0375, "mean_absolute_difference_as_percent_of_the_mean_size": 0.0, "mean_absolute_difference_in_changes_between_members_as_percent_of_their_mean_size": 2.7}}}, {"quantity": "shift of the named atom's line from the free molecule's, in eV", "methods_and_checks": ["Plane-wave PAW DFT in VASP 6.6.1, as the difference of total energies with and without a core hole, corrected on a surface for the hole's periodic images. Each functional takes the same structure, which r²SCAN+rVV10 in our DFT code relaxed, mostly from a learned potential's proposal. Each element's binding energies are tied to one measured line, so the functionals' agreement on their size shows little, and it's their changes between members that test them. The runs have a frozen core, and on our test molecules r²SCAN's 2p shifts of Al, Si, P and S were on average 6 to 7% larger than all-electron PySCF's, by up to 0.6 eV, and some metals' were off by as large a share or more. A small shift whose initial- and final-state parts nearly cancel can be off by a larger one. A member with unlike atoms of an element gives the sort that its note names. Unless the quantity names an element, that atom can be of another element from one member to the next, as the one that binds comes first. Outside metals each face has its own zero, its vacuum level, so a change of binding energy between faces includes that of their potentials, and spectra wouldn't show it as it stands. Members can differ in their site and coverage, and their own records have the known errors."], "members": [{"member": "C2H6", "note": "1s of C in C2H6, bonded to 3 H and C; the mean of 1 at -1.14 and 1 at -1.54 in r²SCAN; counted from free C2H6's C bonded to 3 H and C", "r²SCAN": -1.34, "RPBE": -1.46, "PBEsol": -1.37}, {"member": "EtOH", "note": "1s of O in EtOH, bonded to H and C, and to Ir of the surface; counted from free EtOH's O bonded to H and C", "r²SCAN": -0.38, "RPBE": -0.54, "PBEsol": -0.36}, {"member": "EtSH", "note": "2p3/2 of S in EtSH, bonded to H and C, and to Ir of the surface; counted from free EtSH's S bonded to H and C; its sort is unchecked against measurements", "r²SCAN": 0.02, "RPBE": -0.17, "PBEsol": -0.01}, {"member": "EtCOOH", "note": "1s of O in EtCOOH, bonded to C, and to Ir of the surface; counted from free EtCOOH's O bonded to C; its sort is unchecked against measurements", "r²SCAN": -0.32, "RPBE": -0.51, "PBEsol": -0.3}], "agreement": {"margin": 0.1, "all methods": {"on_each_member's_sign": {"agree": 3, "disagree": 0, "too_close_to_tell": 1}, "on_each_pair's_order": {"agree": 5, "disagree": 0, "too_close_to_tell": 1}}, "RPBE against r²SCAN": {"on_each_member's_sign": {"agree": 3, "disagree": 0, "too_close_to_tell": 1}, "on_each_pair's_order": {"agree": 5, "disagree": 0, "too_close_to_tell": 1}, "mean_difference": -0.165, "mean_absolute_difference_as_percent_of_the_mean_size": 32.0, "mean_absolute_difference_in_changes_between_members_as_percent_of_their_mean_size": 5.8}, "PBEsol against r²SCAN": {"on_each_member's_sign": {"agree": 3, "disagree": 0, "too_close_to_tell": 1}, "on_each_pair's_order": {"agree": 5, "disagree": 0, "too_close_to_tell": 1}, "mean_difference": -0.005, "mean_absolute_difference_as_percent_of_the_mean_size": 4.9, "mean_absolute_difference_in_changes_between_members_as_percent_of_their_mean_size": 4.8}}}, {"quantity": "shift from the substrate's own line, of a surface atom that the species has changed, in eV", "methods_and_checks": ["Plane-wave PAW DFT in VASP 6.6.1, as the difference of total energies with and without a core hole, corrected on a surface for the hole's periodic images. Each functional takes the same structure, which r²SCAN+rVV10 in our DFT code relaxed, mostly from a learned potential's proposal. Each element's binding energies are tied to one measured line, so the functionals' agreement on their size shows little, and it's their changes between members that test them. The runs have a frozen core, and on our test molecules r²SCAN's 2p shifts of Al, Si, P and S were on average 6 to 7% larger than all-electron PySCF's, by up to 0.6 eV, and some metals' were off by as large a share or more. A small shift whose initial- and final-state parts nearly cancel can be off by a larger one. A member with unlike atoms of an element gives the sort that its note names. Unless the quantity names an element, that atom can be of another element from one member to the next, as the one that binds comes first. Outside metals each face has its own zero, its vacuum level, so a change of binding energy between faces includes that of their potentials, and spectra wouldn't show it as it stands. Members can differ in their site and coverage, and their own records have the known errors."], "members": [{"member": "C2H6", "note": "4f7/2 of surface Ir bonded to H and 9 Ir", "r²SCAN": -0.61, "RPBE": -0.61, "PBEsol": -0.58}, {"member": "EtOH", "note": "4f7/2 of surface Ir bonded to 9 Ir, and to O of the species", "r²SCAN": -0.36, "RPBE": -0.37, "PBEsol": -0.34}, {"member": "EtSH", "note": "4f7/2 of surface Ir bonded to 9 Ir, and to S of the species; its sort is unchecked against measurements", "r²SCAN": -0.29, "RPBE": -0.29, "PBEsol": -0.29}, {"member": "EtCOOH", "note": "4f7/2 of surface Ir bonded to 9 Ir, and to O of the species; its sort is unchecked against measurements", "r²SCAN": -0.27, "RPBE": -0.27, "PBEsol": -0.25}], "agreement": {"margin": 0.1, "all methods": {"on_each_member's_sign": {"agree": 4, "disagree": 0}, "on_each_pair's_order": {"agree": 3, "disagree": 0, "too_close_to_tell": 3}}, "RPBE against r²SCAN": {"on_each_member's_sign": {"agree": 4, "disagree": 0}, "on_each_pair's_order": {"agree": 3, "disagree": 0, "too_close_to_tell": 3}, "mean_difference": -0.0025, "mean_absolute_difference_as_percent_of_the_mean_size": 0.7, "mean_absolute_difference_in_changes_between_members_as_percent_of_their_mean_size": 2.8}, "PBEsol against r²SCAN": {"on_each_member's_sign": {"agree": 4, "disagree": 0}, "on_each_pair's_order": {"agree": 3, "disagree": 0, "too_close_to_tell": 3}, "mean_difference": 0.0175, "mean_absolute_difference_as_percent_of_the_mean_size": 4.6, "mean_absolute_difference_in_changes_between_members_as_percent_of_their_mean_size": 8.3}}}, {"quantity": "O 1s binding energy from the Fermi level, in eV", "methods_and_checks": ["Plane-wave PAW DFT in VASP 6.6.1, as the difference of total energies with and without a core hole, corrected on a surface for the hole's periodic images. Each functional takes the same structure, which r²SCAN+rVV10 in our DFT code relaxed, mostly from a learned potential's proposal. Each element's binding energies are tied to one measured line, so the functionals' agreement on their size shows little, and it's their changes between members that test them. The runs have a frozen core, and on our test molecules r²SCAN's 2p shifts of Al, Si, P and S were on average 6 to 7% larger than all-electron PySCF's, by up to 0.6 eV, and some metals' were off by as large a share or more. A small shift whose initial- and final-state parts nearly cancel can be off by a larger one. A member with unlike atoms of an element gives the sort that its note names. Unless the quantity names an element, that atom can be of another element from one member to the next, as the one that binds comes first. Outside metals each face has its own zero, its vacuum level, so a change of binding energy between faces includes that of their potentials, and spectra wouldn't show it as it stands. Members can differ in their site and coverage, and their own records have the known errors."], "members": [{"member": "EtOH", "note": "1s of O in EtOH, bonded to H and C, and to Ir of the surface", "r²SCAN": 532.67, "RPBE": 532.72, "PBEsol": 532.74}, {"member": "EtCOOH", "note": "1s of O in EtCOOH, bonded to C, and to Ir of the surface; its sort is unchecked against measurements", "r²SCAN": 532.02, "RPBE": 531.97, "PBEsol": 532.09}], "agreement": {"margin": 0.1, "all methods": {"on_each_member's_sign": {"agree": 2, "disagree": 0}, "on_each_pair's_order": {"agree": 1, "disagree": 0}}, "RPBE against r²SCAN": {"on_each_member's_sign": {"agree": 2, "disagree": 0}, "on_each_pair's_order": {"agree": 1, "disagree": 0}, "mean_difference": 0.0, "mean_absolute_difference_as_percent_of_the_mean_size": 0.0, "mean_absolute_difference_in_changes_between_members_as_percent_of_their_mean_size": 15.4}, "PBEsol against r²SCAN": {"on_each_member's_sign": {"agree": 2, "disagree": 0}, "on_each_pair's_order": {"agree": 1, "disagree": 0}, "mean_difference": 0.07, "mean_absolute_difference_as_percent_of_the_mean_size": 0.0, "mean_absolute_difference_in_changes_between_members_as_percent_of_their_mean_size": 0.0}}}]}